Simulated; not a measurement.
{"formula": "TiAu4Zn", "space_group": "C2/m", "property": "electric field gradients and quadrupole couplings", "method": {"name": "r²SCAN", "program": "dft", "known_error": "These runs use's own PAW data, which differ from the ground state's."}, "notes": ["The gradients are for atoms at rest. Vzz is the tensor's principal value of largest size. A coupling is the size of eQVzz/h, for the isotope's tabulated quadrupole moment Q (Stone, IAEA, INDC(NDS)-0833, 2021). A site's number counts its element's sites in the structure's order.", "Spin–orbit coupling is left out, which can move the gradients at and beside Au. In our tests it moved some heavy elements' by next to nothing, and Bi's in Bi₂Se₃ by over half."], "caution": "Some of these results are doubtful; see the notes after them.", "structure": {"cell": {"a": 9.234, "b": 3.455, "c": 6.645, "beta": 109.61}, "sites": [["Ti", "2a", 0, 0, 0], ["Au", "4i", 0.3336, 0, 0.1668], ["Au", "4i", 0.3461, 0, 0.6679], ["Zn", "2c", 0, 0, 0.5]], "relaxed_in": "r²SCAN", "starting_structure": "a calculated one from the Alexandria database"}, "values": {"sites": {"Ti": {"Vzz_1e21_V_per_m2": 1.98, "asymmetry": 0.18, "isotope": "49Ti", "quadrupole_coupling_size_MHz": 11.8, "highest_NQR_line_MHz": 2.53}, "Au1": {"Vzz_1e21_V_per_m2": -13.5, "asymmetry": 0.62, "Vzz_axis": "along its bonds to Au and Ti", "isotope": "197Au", "quadrupole_coupling_size_MHz": 178, "highest_NQR_line_MHz": 94.5}, "Au2": {"Vzz_1e21_V_per_m2": -13.0, "asymmetry": 0.13, "Vzz_axis": "along its bonds to Au and Zn", "isotope": "197Au", "quadrupole_coupling_size_MHz": 173, "highest_NQR_line_MHz": 86.5}, "Zn": {"Vzz_1e21_V_per_m2": -2.03, "asymmetry": 0.18, "isotope": "67Zn", "quadrupole_coupling_size_MHz": 5.97, "highest_NQR_line_MHz": 1.78}}}, "ground_state": {"method": "r²SCAN", "program": "dft", "energy_above_hull_meV_per_atom": 13, "magnetic_order": "none"}, "notes_on_the_results": {"notes": ["By Löwdin's projections in the DFT code, Au1's d orbitals hold 9.67 electrons, and dxy + dx²−y² − (dxz + dyz)/2 − dz² is +0.04, with z along the axis of Vzz; Au2's d orbitals hold 9.70 electrons, and dxy + dx²−y² − (dxz + dyz)/2 − dz² is +0.01, with z along the axis of Vzz. These counts move charge from anions to cations, so they compare only between sites with like neighbours, and to about 0.03 electron. A positive imbalance makes Vzz more positive, but uneven p orbitals, which aren't counted, often outweigh it.", "The gradient at Au1 and Au2 is less sure than the known error says. Those of linear gold(I) were 11 to 38% too small, and those of square-planar gold(III) up to 1.9 mm/s off, most of all where the measured one is near zero.", "At Ti and Zn, a coarser mesh of k-points may change the gradient by up to a quarter, or by 0.04 × 10²¹ V/m² where it is small."]}, "run_times": {"this_property": ["r²SCAN single point with electric field gradients (6 atoms, 4,224 k-points): 81 s on 16 vCPUs (Intel Xeon).", "r²SCAN single point with electric field gradients on a coarser k-mesh as a check (6 atoms, 1,920 k-points): 37 s on 4 vCPUs (Intel Xeon).", "r²SCAN single point (6 atoms, 972 k-points): 40 s on 4 vCPUs (AMD EPYC).", "Together these used 27 vCPU-minutes."]}}